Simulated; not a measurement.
{"formula": "Sr2GdRuO6", "space_group": "I4/m", "property": "Mössbauer parameters", "of": {"nucleus": "155Gd"}, "method": {"name": "r²SCAN", "program": "dft", "known_error": "In our tests its isomer shifts missed 17 measured ones by 0.02 mm/s on average, of a range of 0.7."}, "notes": ["The parameters are for atoms at rest. Velocities are for the γ ray of 86.5 keV. The coupling is eQVzz, for the ground level's tabulated quadrupole moment Q of +1270 mb (Stone, IAEA, INDC(NDS)-0833, 2021).", "The isomer shift is against a source in SmPd₃, from the density at the nucleus by a straight line that is fitted to the measured shifts of 17 sites. Thirteen of those sites are in closely related silicides, and none is in an oxide. In our tests on three metals, Vzz was 0.4 to 1.6 times the measured one.", "Spin–orbit coupling is left out, which can move the gradients at and beside Gd. In our tests it moved some heavy elements' by next to nothing, and Bi's in Bi₂Se₃ by over half.", "The gradients are those of the magnetic state, whose order, uneven filling of the orbitals or slight distortion can give a site a gradient or an asymmetry that the structure's symmetry forbids.", "The remaining notes are on the crystal's structure and ground state.", "A real form can lie above another if it is made at high pressure or temperature. DFT can also misrank two forms, as r²SCAN puts rutile above anatase, and hcp Co above bcc.", "r²SCAN can choose the wrong magnetic order, or give one to a crystal that really has none."], "caution": "The crystal's structure or ground state is in some doubt; see the notes after the results.", "structure": {"cell": {"a": 5.773, "c": 8.365}, "sites": [["Sr", "4d", 0, 0.5, 0.25], ["Gd", "2a", 0, 0, 0], ["Ru", "2b", 0, 0, 0.5], ["O", "4e", 0, 0, 0.2665], ["O", "8h", 0.2095, 0.3278, 0]], "relaxed_in": "r²SCAN", "starting_structure": "a calculated one from the Materials Project"}, "values": {"sites": {"Gd": {"isomer_shift_mm_per_s": 0.42, "quadrupole_coupling_mm_per_s": -0.19, "Vzz_1e21_V_per_m2": -0.42, "asymmetry": 0, "Vzz_axis": "along c (towards a neighbouring O)"}}}, "ground_state": {"method": "r²SCAN", "program": "dft", "energy_above_hull_meV_per_atom": 12, "magnetic_order": "antiferromagnetic"}, "notes_on_the_results": {"notes": ["No hyperfine field is given, since in our tests at Eu and Gd its contact part was 3 to 8 times the whole measured field.", "The remaining notes are on the crystal's structure and ground state.", "The crystal lies 12 meV per atom above another structure of this formula, one from the Materials Project in space group P2_1/c.", "Without a U, the gap in r²SCAN of a compound with moments on an open d shell can be several times too narrow.", "The ground state leaves out spin–orbit coupling, which is strong on Ru, and can change or remove the moments, and with them the order and any gap."]}, "run_times": {"this_property": ["r²SCAN single point with electric field gradients (20 atoms, 150 k-points, spin-polarised): 35 s on 16 vCPUs (AMD EPYC)."]}}